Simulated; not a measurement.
{"formula": "V9O22", "space_group": "P2_1/m", "property": "Bader charges", "method": {"name": "r²SCAN+U (U = 1 eV on V), with Bader's analysis of the density", "program": "our DFT code", "known_error": "In our tests on over 100 crystals, our DFT code's and VASP's mean charges of an element differed by 0.01 e in the median, and by about 0.3 e at most, in perchlorates, where our DFT code's match a calculation with all the electrons."}, "notes": ["Sites are numbered by element in the order of the structure's list, and are given only where an element's atoms differ by 0.05 e or more.", "A Bader charge is not an oxidation state: in a salt it's usually smaller, and in an alloy it also counts how the atoms share the space.", "Our own script averages the atoms' charges, and gives any maximum of the density on a bond between two like atoms of a non-metal or metalloid to those atoms.", "Electrons between the atoms, as in an electride, count as an atom's unless the density has a maximum there.", "The remaining notes are on the crystal's structure and ground state.", "r²SCAN+U can choose the wrong magnetic order, or give one to a crystal that really has none.", "A U can give moments to a compound with one d electron that really has none, as it does the metal SrVO₃, and VO₂, whose ions really pair."], "caution": "The crystal's structure or ground state is in some doubt; see the notes after the results.", "values": {"mean_charges_e": {"V": 2.31, "O": -0.94}, "charges_of_unlike_sites_e": {"V1": 2.32, "V2": 2.3, "V3": 2.31, "V4": 2.33, "V5": 2.33, "V6": 2.24, "V7": 2.31, "V8": 2.3, "V9": 2.32, "O1": -1.17, "O2": -1.12, "O3": -0.72, "O4": -0.64, "O5": -0.65, "O6": -0.73, "O7": -1.1, "O8": -1.1, "O9": -0.99, "O10": -0.62, "O11": -0.62, "O12": -0.93, "O13": -1.12, "O14": -0.72, "O15": -1.17, "O16": -0.64, "O17": -1.12, "O18": -1.16, "O19": -1.11, "O20": -1.1, "O21": -1.1, "O22": -1.12}, "mean_basin_volumes_Å3": {"V": 6.7, "O": 14.1}}, "structure": {"cell": {"a": 10.138, "b": 3.586, "c": 21.402, "beta": 102.27}, "sites": [["V", "2e", 0.0348, 0.25, 0.438], ["V", "2e", 0.0373, 0.25, 0.8684], ["V", "2e", 0.2018, 0.25, 0.187], ["V", "2e", 0.1903, 0.25, 0.7534], ["V", "2e", 0.2262, 0.25, 0.5917], ["V", "2e", 0.3519, 0.25, 0.0713], ["V", "2e", 0.3801, 0.25, 0.4722], ["V", "2e", 0.3878, 0.25, 0.9065], ["V", "2e", 0.5503, 0.25, 0.2173], ["O", "2e", 0.001, 0.25, 0.5467], ["O", "2e", 0.0048, 0.25, 0.156], ["O", "2e", 0.0325, 0.25, 0.7477], ["O", "2e", 0.0586, 0.25, 0.9425], ["O", "2e", 0.06, 0.25, 0.3686], ["O", "2e", 0.1943, 0.25, 0.0647], ["O", "2e", 0.2088, 0.25, 0.4885], ["O", "2e", 0.208, 0.25, 0.8547], ["O", "2e", 0.2111, 0.25, 0.673], ["O", "2e", 0.2318, 0.25, 0.2612], ["O", "2e", 0.355, 0.25, 0.3981], ["O", "2e", 0.3599, 0.25, 0.9793], ["O", "2e", 0.3742, 0.25, 0.1678], ["O", "2e", 0.3833, 0.25, 0.595], ["O", "2e", 0.4188, 0.25, 0.801], ["O", "2e", 0.5264, 0.25, 0.2868], ["O", "2e", 0.5796, 0.25, 0.5043], ["O", "2e", 0.5862, 0.25, 0.1091], ["O", "2e", 0.589, 0.25, 0.9251], ["O", "2e", 0.7526, 0.25, 0.2342], ["O", "2e", 0.83, 0.25, 0.421], ["O", "2e", 0.8354, 0.25, 0.8358]], "relaxed_in": "r²SCAN+U (U = 1 eV on V)", "starting_structure": "a calculated one from the Materials Project"}, "ground_state": {"method": "r²SCAN+U", "program": "our DFT code", "energy_above_hull_meV_per_atom": 32, "magnetic_order": "ferromagnetic", "kind_of_order_is_decided_in_this_method": false}, "notes_on_the_results": {"notes": ["The basins leave out 2% of the cell, where the density is under 0.001 electrons per bohr³.", "The remaining notes are on the crystal's structure and ground state.", "The magnetic order is undecided, since the lowest states are too close to rank with confidence.", "The ground state's Fermi level lies about 0.8 eV above a gap of about 1.0 eV, with 2 electrons between them for every 62 atoms.", "The crystal comes out as a metal with its U, which suits insulators: a U favours moments, and an order of charges or orbitals that would open a gap can be missed."]}, "run_times": {"this_property": ["Our DFT code, r²SCAN+U single point with Bader charges (62 atoms, 160 k-points, spin-polarised): 7.3 min on 32 vCPUs (AMD EPYC)."]}}